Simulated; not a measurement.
{"formula": "SnNb2O6", "space_group": "C2/c", "property": "each d shell's own U and V, and the gap and moments with them", "method": {"name": "linear response for U and V in r²SCAN, starting from the crystal as relaxed in r²SCAN", "program": "dft", "settings": {"element": "Nb"}, "run_in": "r²SCAN+U+V", "as_run": ["The DFT code calculated U and V by linear response in r²SCAN, without spin and with no atom moved, and repeated that until they were self-consistent."], "by_quantity": ["band gap: r²SCAN with its own U and V"], "in_general": "U, the repulsion within a d shell, and V, that with the ligands' p shells, come from their occupations' response to shifted levels, self-consistently in r²SCAN, on the ground state's structure and magnetic order. A U belongs to its functional and orbitals, here the 2+ ions'. Gaps missed measured ones by 0.4 eV on average in chlorides, bromides and chalcogenides, and 1 in oxides. MnF₂'s is over 3 eV too narrow. The DFT code calculates the states, their responses and each U and V. Our own scripts take means, gaps and orbitals' shares from its outputs, and the middle of any V that it gives only as a range.", "caveats": ["U and V are calculated, but the orbitals on which they act were chosen here partly for giving gaps nearer to some measured ones, perhaps including this crystal's."]}, "notes": ["The DFT code calculated U and V by linear response in r²SCAN, without spin and with no atom moved, and repeated that until they were self-consistent."], "values": {"mean_U_by_linear_response_in_r²SCAN_in_eV": 4.38, "mean_V_to_the_ligands_by_linear_response_in_r²SCAN_in_eV": 1.25, "band_gap_by_r²SCAN+U+V_in_eV": 2.77, "band_gap_by_r²SCAN+U_with_its_own_U_and_no_V_in_eV": 2.32, "largest_moment_of_an_atom_by_r²SCAN+U+V_in_μB": 0}, "structure": {"cell": {"a": 17.168, "b": 4.892, "c": 5.586, "beta": 91.4}, "sites": [["Sn", "4e", 0, 0.2273, 0.25], ["Nb", "8f", 0.1699, 0.2407, 0.6749], ["O", "8f", 0.0729, 0.0804, 0.5931], ["O", "8f", 0.1435, 0.4605, 0.9267], ["O", "8f", 0.2192, 0.0607, 0.3508]], "relaxed_in": "r²SCAN", "starting_structure": "a measured one from the Crystallography Open Database"}, "notes_on_the_results": {"notes": ["U: Nb 4.38 eV. V: Nb–O 1.32 eV at 1.84 Å and 1.10 eV at 2.20 Å, with 1.19 to 1.35 eV at lengths between.", "Raising the d levels of one Nb atom drives electrons out of its shell at 0.357 per eV with the potential held, and at 0.155 once the other electrons have responded. U is roughly the difference of those two rates' reciprocals.", "Occupations of the natural d orbitals, out of 1: Nb, 2.66 electrons, 0.32 × 2, 0.23 × 2, 0.21 of each spin.", "Band gap: U and V give 2.77 eV, the same U alone gives 2.32 eV, and plain r²SCAN gives 1.93 eV.", "Within 0.3 eV of the k-mesh's band edges, the valence band is 33% O p, 8% Nb d and 59% other orbitals, and the conduction band 80% Nb d and 9% O p. Here d is counted on the 2+ ions' orbitals, and the other orbitals are all the rest, such as s bands and the other cations' empty shells."]}, "run_times": {"this_calculation": ["r²SCAN+U+V self-consistent Hubbard parameters by DFPT with ground states and bands (18 atoms, 6 k-points, 9-point q-mesh): 6.5 min on 16 vCPUs (Intel Xeon)."]}}